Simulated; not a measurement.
{"step": "WBr5* → WBr4* + Br*", "face": "tetragonal WSi₂(112)", "about": "Part of a network of reactions for the thermal atomic layer deposition of WSi2 on itself. The slab was cut from the crystal at rev-vdW-DF2's lattice (a = 3.226, c = 7.858 Å), and is 8.4 Å thick, with its lowest 57% of atoms held and Si outermost. In rev-vdW-DF2 it had the lowest surface energy of 19 endings of 9 low-index faces that aren't polar, each in its smallest cell, at chemical potentials midway between those of the film's equilibria with its two neighbouring solids. In rev-vdW-DF2's tests of this slab with Cl, CO and an adatom, a finer k-mesh than the energies' moved an energy of adsorption by up to 0.005 eV (0.3%), a wider cell (where the site was the same) by 0.04 eV (2.4%), and more held layers by 0.09 eV (5.5%), where the percentages are of those energies' mean size. Its outer atoms shift off their symmetric places, in patterns that lie within 0.02 eV a cell of one another. The film is taken to be this form of the crystal, though it may grow in another, or be amorphous.", "method": "Plane-wave PAW DFT in our DFT code. rev-vdW-DF2 made the structures and vibrations, from starts that learned potentials proposed, and r²SCAN+rVV10, optB88-vdW and RPBE are single points on those structures. optB88-vdW is close kin to rev-vdW-DF2, so their agreement shows little, and RPBE has no dispersion, so it binds large fragments too weakly. A star marks what is adsorbed. Each fragment is alone in its cell on a clean face, where a film that grows is crowded and rough. Energies are electronic, with no zero-point energy unless they say so. The slab is W24Si60, with its lowest 48 atoms held, in a cell of 1.24 nm² by 25 Å, with a dipole correction. Its k-mesh is 2×2 shifted for structures and 3×3 for energies, which are extrapolated from a Gaussian smearing of 0.2 eV. Each energy had a search for lower electronic states. rev-vdW-DF2's also tested for a magnet, and the other methods have spin only where it found one. Wavenumbers are with the slab held still, so by the reduced mass the stretch of a bond to one of its atoms is too low, by up to about half where that atom is much the lighter. Reactants and products are each at their lowest found, and apart, from runs that aren't among those timed here. For a metal complex that any cycle doses, a whole silane, H2, O2, O3 and N2O, that is only among the forms in which it lands from the gas. Free molecules and solids were relaxed in rev-vdW-DF2 too, in cells and meshes of their own, and each method has one cutoff for them and the slab. Atoms count as bonded within 1.22 times the sum of their covalent radii plus 0.1 Å, and hollows of different stacking aren't told apart.", "search": "The learned potential PET-MAD began 18 scans and 40 guesses with the bonds half made, and refined the lowest, which it also tried at 24 other places. Another learned potential climbed from 32 copies of the lowest tops. DFT tried 3 of the lowest paths, and a lower one may exist. Moves between sites and conformers are taken to be faster than the step. One calculator jumped between all these structures, which is the likely cause of any warning on its trajectory's energy.", "known_errors": ["Against 15 barriers of small molecules on Ru, Rh, Ir and NiAl, derived from measurements (three are those of functionals that match molecular beams, one of them RPBE), the mean absolute error was 0.41 eV (46% of the mean size) in rev-vdW-DF2, 0.50 (55%) in r²SCAN+rVV10, 0.35 (39%) in optB88-vdW and 0.16 (18%) in RPBE. On average rev-vdW-DF2 put the 7 from the gas 0.56 eV (77%) too low, the 5 splittings on the surface 0.29 eV (31%) too low and the 3 recombinations 0.28 eV (22%) too high. In rev-vdW-DF2, 29 differences between them of over 0.2 eV (0.87 on average) were 58% off, and 86% had the right sign. So rev-vdW-DF2 missed our pass mark (0.2 eV and 25%, with differences under 50% off and 85% right in sign). RPBE met it. Trends between faces are barely tested. No measured case had a halogen, a precursor or a large ligand, or was on Mo or a silicide.", "In all 26 whole reactions that were checked against tabulated enthalpies (of metal halides, carbonyls and RuO₄), all four methods put the way from the gaseous precursor to the film too far uphill, by a mean 1.6 to 1.9 eV a molecule (47% to 57% of the mean size). Their spread doesn't show this error, and how it's shared among the steps is unknown.", "A random 162 steps were searched again on PET-MAD alone, about three times as hard and from another seed. In rev-vdW-DF2 its top was over 0.1 eV lower (about 14% of a typical barrier) in 24, and that much higher in 11. Only 10 of the lower ones were converged saddles that lead to the products, and those were at most 0.5 eV lower.", "As a test of the program alone, VASP made r²SCAN+rVV10 single points on the same structures for 1099 steps of smaller fragments without spin. Its barriers differed from our DFT code's by a mean 0.004 eV (0.6% of their mean size), and by at most 0.03."], "outcome": "The top is a saddle that was converged on DFT's forces, with a negative curvature along its mode. DFT relaxations from its two sides gave the structures before and after it. Those could stop at 0.05 eV/Å, so either may be a shelf and no true minimum.", "top_above_the_reactants_eV": {"rev-vdW-DF2": 0.11, "r²SCAN+rVV10": 0.09, "optB88-vdW": 0.09, "RPBE": -0.02, "range": "0.13 eV, of values near zero (0.02 eV without RPBE)"}, "top_above_the_free_molecule_eV": {"rev-vdW-DF2": -3.3, "r²SCAN+rVV10": -3.66, "optB88-vdW": -3.29, "RPBE": -1.77, "range": "1.89 eV, 63% of their mean size (0.37 eV without RPBE)", "signs": "agree"}, "reaction_energy_eV": {"rev-vdW-DF2": -0.63, "r²SCAN+rVV10": -0.44, "optB88-vdW": -0.63, "RPBE": -0.63, "range": "0.19 eV, 33% of their mean size (0.19 eV without RPBE)", "signs": "agree"}, "rates": {"about": "By transition-state theory, at kT/h over the highest in free energy of the top and the two sides, with no tunnelling, diffusion or count of equivalent paths. Where two fragments meet, a constant is per site, and is to be multiplied by both coverages. The adsorbate's atoms vibrate harmonically on a rigid slab, with imaginary modes and those under 50 cm⁻¹ raised to that, which understates the entropy of what is loosely bound.", "°C": [200, 300, 400], "forward": {"rev-vdW-DF2_zero_point_change_to_the_top_eV": -0.01, "rev-vdW-DF2_prefactor_over_the_top_at_300_°C_per_s": "4.6e+12", "log10_rate_constant_per_s": {"rev-vdW-DF2": [11.5, 11.8, 11.9], "r²SCAN+rVV10": [11.8, 11.9, 12.1], "optB88-vdW": [11.7, 11.9, 12.0], "RPBE": [13.0, 12.9, 12.9], "range": [1.5, 1.1, 1.0], "range_without_RPBE": [0.3, 0.1, 0.2]}}, "backward": {"rev-vdW-DF2_zero_point_change_to_the_top_eV": 0.0, "rev-vdW-DF2_prefactor_over_the_top_at_300_°C_per_s": "7.8e+11", "log10_rate_constant_per_s": {"rev-vdW-DF2": [3.9, 5.3, 6.3], "r²SCAN+rVV10": [6.3, 7.2, 7.9], "optB88-vdW": [4.2, 5.5, 6.5], "RPBE": [5.4, 6.5, 7.3], "range": [2.4, 1.9, 1.6], "range_without_RPBE": [2.4, 1.9, 1.6]}}, "from_the_gas": {"about": "Of an ideal gas that is trapped at every collision, and then either leaves or takes this step, on 15 sites a nm².", "collisions_per_site_and_s_at_10_Pa": [3300.0, 3000.0, 2800.0], "log10_chance_per_collision": {"rev-vdW-DF2": [0.0, 0.0, 0.0], "r²SCAN+rVV10": [0.0, 0.0, 0.0], "optB88-vdW": [0.0, 0.0, 0.0], "RPBE": [0.0, 0.0, 0.0], "range": [0.0, 0.0, 0.0], "range_without_RPBE": [0.0, 0.0, 0.0]}}}, "in_rev-vdW-DF2": {"apart": {"WBr5*": "W to 2 Si and 1 W; Br to 1 Si (×4)", "WBr4*": "W to 3 Si and 1 W; Br to 1 Si (×2)", "Br*": "Br to 1 Si"}, "along_the_path": {"before": {"eV_against_the_top_on_the_structures_mesh": -0.1, "parting_W1–Br6_Å": 2.77, "bonded": "W to 2 Si and 1 W; Br to 1 Si (×4)"}, "top": {"eV_against_the_top_on_the_structures_mesh": 0.0, "parting_W1–Br6_Å": 3.55, "bonded": "W to 2 Si and 1 W; Br to 1 Si (×4)"}, "after": {"eV_against_the_top_on_the_structures_mesh": -0.06, "parting_W1–Br6_Å": 4.51, "bonded": "W to 2 Si and 1 W; Br to 1 Si (×4)"}}, "at_the_top": {"bonds_to_the_slab_Å": {"W1–Si(s)": [2.48, 2.54], "W1–W(s)": [3.27], "Br2–Si(s)": [2.54], "Br3–Si(s)": [2.35], "Br4–Si(s)": [2.58], "Br6–Si(s)": [2.31]}, "own_bonds_Å": {"W1–Br2": 2.58, "W1–Br3": 2.74, "W1–Br4": 2.61, "W1–Br5": 2.55}, "bader_charge_e": -1.41, "bader_charges_e": {"W1": 1.0, "Br2": -0.42, "Br3": -0.53, "Br4": -0.42, "Br5": -0.46, "Br6": -0.59}, "work_function_eV": {"clean": 4.63, "with_it": 5.31}, "d_band_centre_of_the_bonded_atoms_when_clean_eV": -0.31, "moment_of_the_cell_μB": 0.97, "largest_move_of_a_slab_atom_Å": 0.25, "wavenumbers_cm-1": "32i 33 42 47 48 56 66 85 97 104 116 122 143 163 177 182 201 212", "structure_Å": "W1 0.00 0.00 1.73; Br2 2.44 -0.41 2.49; Br3 -0.70 -2.59 2.28; Br4 -0.35 2.53 2.25; Br5 -0.44 -0.06 4.24; Br6 -3.50 -0.01 2.30; W(s) 0.32 -1.39 -1.20; Si(s) -0.68 0.92 -0.46; Si(s) 1.94 0.30 0.11; Si(s) -1.00 -3.14 0.01; Si(s) -1.23 3.43 0.00; Si(s) -4.12 0.05 0.07"}}, "doubts": ["Some of these results are doubtful; see the notes after them."], "notes_on_the_results": {"doubts": ["WBr4* moves distant atoms of the slab by up to 0.45 Å, so its energy may include a change of the face itself."]}, "run_times": ["a search for a fragment's poses with the learned potential PET-MAD (90 atoms): 1,563 s on 16 vCPUs (Intel Xeon).", "a search for a step's saddles with the learned potential PET-MAD (90 atoms): 1,406 s on 16 vCPUs (Intel Xeon).", "rev-vdW-DF2 search for a saddle and its ends in our DFT code, with the learned potential PET-MAD choosing the steps, 2 runs (90 atoms): 1,039 to 4,203 s each on 16 vCPUs (AMD EPYC, Intel Xeon).", "rev-vdW-DF2 relaxation of a slab in our DFT code (84 atoms): 26 s on 16 vCPUs (AMD EPYC).", "rev-vdW-DF2 single point on a slab in our DFT code, with a search for lower electronic states, 3 runs (84 to 90 atoms): 16 to 211 s each on 16 vCPUs (AMD EPYC).", "r²SCAN+rVV10 single point on a slab in our DFT code, with a search for lower electronic states, 2 runs (84 to 90 atoms): 82 to 568 s each on 16 vCPUs (AMD EPYC, Intel Xeon).", "optB88-vdW single point on a slab in our DFT code, with a search for lower electronic states, 2 runs (84 to 90 atoms): 29 to 251 s each on 16 vCPUs (AMD EPYC, Intel Xeon).", "RPBE single point on a slab in our DFT code, with a search for lower electronic states, 2 runs (84 to 90 atoms): 19 to 208 s each on 16 vCPUs (AMD EPYC, Intel Xeon).", "searches for saddles and their ends with a learned potential, and not DFT (90 atoms): 37 s on one shared H100.", "rev-vdW-DF2 force constants of an adsorbate by finite differences in our DFT code (90 atoms): 559 s on 16 vCPUs (AMD EPYC)."]}